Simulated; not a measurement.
{"formula": "Sr2MnRh2", "space_group": "Immm", "property": "altermagnetism and spin splitting", "method": {"name": "r²SCAN", "program": "dft", "known_error": "Its classing of a given order agreed with a second analysis for all 137 antiferromagnets in our tests, so it is as sure as the calculated order and structure."}, "notes": ["The remaining notes are on the crystal's structure and ground state.", "r²SCAN can give a metal moments that are too large, or that the real one lacks, and can choose the wrong order."], "values": {"is_altermagnet": false, "largest_spin_moment_within_a_sphere_μB": 3.95}, "structure": {"cell": {"a": 4.163, "b": 5.882, "c": 9.441}, "sites": [["Sr", "4i", 0, 0, 0.3026], ["Mn", "2b", 0, 0.5, 0.5], ["Rh", "4g", 0, 0.2534, 0]], "relaxed_in": "r²SCAN", "starting_structure": "a calculated one from the Alexandria database"}, "ground_state": {"method": "r²SCAN", "program": "dft", "energy_above_hull_meV_per_atom": 12, "magnetic_order": "antiferromagnetic"}, "notes_on_the_results": {"notes": ["In the calculated order, spins are opposed in all of the Mn–Mn pairs at 4.16 Å and in all at 5.88 Å. The real crystal's pattern can be another.", "It isn't an altermagnet, since a translation takes one spin's atoms to the other's, which makes the two spins' bands the same at every k-point. None of the orders that were searched is one."]}}